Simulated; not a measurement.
{"formula": "Y3Ga5O12", "space_group": "Ia-3d", "property": "the band gap in LAK, TASK, mTASK or HLE17, semilocal stand-ins for a hybrid", "method": {"name": "a meta-GGA made for gaps, starting from the crystal as relaxed in r²SCAN", "program": "VASP 6.6.1", "settings": {"functional": "HLE17"}, "run_in": "HLE17", "in_general": "Each meta-GGA is self-consistent on the ground state's structure and magnetic order, without spin–orbit coupling. In our tests against measured gaps, mean errors for s–p semiconductors and wide-gap insulators were: TASK +0.1 and −0.5 eV, mTASK +0.4 and +0.5, LAK −0.2 and −2.4, HLE17 −0.3 and −1.7, and r²SCAN −0.6 and −2.5. All were low for oxides with empty d shells, and TASK averaged −0.7 in oxides and fluorides. VASP gives the levels, and our own scripts find the band edges. Any check in GPAW calls Libxc through a wrapper of our own for LAK and HLE17, and makes some of its PAW files afresh.", "caveats": ["HLE17's authors scaled its exchange and correlation empirically, partly to match semiconductors' measured band gaps, and this crystal may have been among those used."]}, "values": {"band_gap_in_HLE17_in_eV": 4.57, "excess_of_the_least_direct_gap_over_the_band_gap_in_HLE17_in_eV": 0}, "structure": {"cell": {"a": 12.282}, "sites": [["Y", "24c", 0.125, 0, 0.25], ["Ga", "16a", 0, 0, 0], ["Ga", "24d", 0.375, 0, 0.25], ["O", "96h", 0.0276, 0.0552, 0.6499]], "relaxed_in": "r²SCAN", "starting_structure": "a measured one from the Crystallography Open Database"}, "notes_on_the_results": {"notes": ["Band gap in HLE17, by VASP, on the structure that r²SCAN gave: 4.57 eV, direct, at Γ.", "Band gap in r²SCAN itself, by our DFT code in the ground state: 4.27 eV, direct, at Γ."]}, "run_times": {"this_calculation": ["VASP, HLE17 ground state and band-edge search (80 atoms, 3×3×3 k-mesh): 42 min on 16 vCPUs (Intel Xeon)."]}}